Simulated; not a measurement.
{"formula": "CuZn2(AsO4)2", "space_group": "P-1", "property": "surface energy and band edges", "of": {"face": "(1 1 -1)", "termination": "O, with O at 0.66 Å and ZnO at 0.78 Å beneath it as cut"}, "method": {"name": "r²SCAN on a slab, with HSE06 for the band edges that are marked so", "program": "dft", "known_error": "Magnets with a gap are untested, and on ten faces of other crystals ionisation energies were on average 0.8 eV too low in r²SCAN and 0.4 eV off in HSE06, and up to 1.7 and 1.1 too low."}, "notes": ["The slab was started in the crystal's magnetic order, and no other was tried at the face.", "The band edges are the crystal's own, and leave out the face's states in the gap.", "The moments are sizes, for each element's outermost atoms, however deep those lie. Each is within a sphere whose radius is about 0.4 of its atom's shortest bond, so a change in that bond at the face changes the value by that alone.", "The cut breaks 4.0 As–O (1.71 Å) and 4.0 Zn–O (2.06 Å) bonds per nm², for the two new faces together.", "The slab's atoms weren't shaken in DFT, so any distortion that orders the orbitals at the face may have been missed. In our tests with a U on six faces whose ions have a choice of orbitals, shaking lowered two surface energies, by 12 and 23%.", "The slab is bare and stoichiometric. A learned potential (PET-OMat) chose its cut and starting positions, from which r²SCAN relaxed it, with its middle held. A reconstruction may have been missed.", "The remaining notes are on the crystal's structure and ground state.", "r²SCAN can choose the wrong magnetic order, or give one to a crystal that really has none."], "caution": "Some of these results are doubtful; see the notes after them.", "values": {"surface_energy_J_per_m2": 0.66, "ionisation_energy_eV": 8.42, "electron_affinity_eV": 6.61, "ionisation_energy_hse06_eV": 9.65, "electron_affinity_hse06_eV": 5.57, "gap_at_face_eV": 1.16, "filled_surface_states_above_valence_top_eV": 0.65, "tensile_surface_stress_averaged_over_directions_N_per_m": 1.0, "outer_atoms_move_out_from_slab_middle_A": {"O": 0.04}, "moment_within_spheres_of_topmost_atoms_μB": {"Cu": 0.66}, "their_moment_within_spheres_in_the_crystal_μB": {"Cu": 0.69}}, "structure": {"cell": {"a": 5.072, "b": 5.303, "c": 6.69, "alpha": 69.7, "beta": 86.91, "gamma": 67.95}, "sites": [["Cu", "1a", 0, 0, 0], ["Zn", "2i", 0.2707, 0.2364, 0.3132], ["As", "2i", 0.3639, 0.3602, 0.7752], ["O", "2i", 0.1319, 0.6985, 0.6521], ["O", "2i", 0.2329, 0.2073, 0.0068], ["O", "2i", 0.3164, 0.6284, 0.1666], ["O", "2i", 0.4096, 0.1543, 0.6215]], "relaxed_in": "r²SCAN", "starting_structure": "a measured one from the Crystallography Open Database", "slab": {"atoms": 156, "thickness_A": 18.8, "surface_cell": {"a": 8.61, "b": 11.6, "gamma": 84.1}}}, "ground_state": {"method": "r²SCAN", "program": "dft", "energy_above_hull_meV_per_atom": 0, "magnetic_order": "antiferromagnetic"}, "notes_on_the_results": {"notes": ["Relaxing forms new As–O bonds of 1.68 Å in place of severed ones.", "It moves O atoms by up to 1.3 Å, so the values are of a face that has rearranged, and may no longer end as it was cut.", "The remaining notes are on the crystal's structure and ground state.", "Without a U, the gap in r²SCAN of a compound with moments on an open d shell can be several times too narrow."]}, "run_times": {"this_property": ["The learned potential PET-OMat, first guess at the structure, which DFT may not use (26 atoms): 10 s on 4 vCPUs (AMD EPYC).", "The learned potential PET-OMat, screening and relaxations of candidate slabs, 5 runs: from 16 s (at most 96 atoms) to 11 min (at most 200 atoms, 6 faces) on 16 vCPUs, summing to 26 min.", "r²SCAN relaxation in a fixed cell, 6 runs (spin-polarised, cell with vacuum): from 53 s (52 atoms, 8 k-points, 5 steps) to 4.7 min (130 atoms, 8 k-points, 4 steps) on 16 vCPUs (AMD EPYC), summing to 16 min.", "r²SCAN single point, 12 runs (spin-polarised): from 12 s (26 atoms, 48 k-points) to 2.5 min (156 atoms, 6 k-points, cell with vacuum) on 16 vCPUs (AMD EPYC), summing to 11 min.", "r²SCAN single point with band energies, 4 runs (spin-polarised): from 9 s (26 atoms, 24 k-points, bands at 1 k-point) to 5.6 min (130 atoms, 8 k-points, bands at 22 k-points, cell with vacuum) on 16 vCPUs (AMD EPYC), summing to 13 min.", "HSE06 single point with band energies (26 atoms, 24 k-points, bands at 1 k-point, spin-polarised): 56 s on 16 vCPUs (AMD EPYC).", "HSE06 single point, 2 runs (spin-polarised, cell with vacuum): 36 min (52 atoms, 6 k-points) and 71 min (78 atoms, 3 k-points) on 16 vCPUs (AMD EPYC).", "HSE06 single point (104 atoms, 4 k-points, spin-polarised, cell with vacuum): 4.4 h on 32 vCPUs (Intel Xeon).", "Together these used 186 vCPU-hours.", "These runs were for 3 cuts of its faces together."]}}